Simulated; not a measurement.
{"formula": "InSbTe2", "space_group": "R-3m", "property": "band gap", "method": {"name": "HSE06, without phonons or spin–orbit coupling, but for the values that name the coupling", "program": "dft", "known_error": "In our tests HSE06 closed several narrow gaps, of up to 0.3 eV, and an optical one of 0.75 eV. A zero can also be false where the real crystal has a lower symmetry."}, "notes": ["The calculation keeps the crystal's symmetry, so it could miss a gap that needs orbitals or charges to order, or atoms to pair."], "structure": {"cell": {"a": 4.443, "c": 21.995}, "sites": [["In", "3a", 0, 0, 0], ["Sb", "3b", 0, 0, 0.5], ["Te", "6c", 0, 0, 0.247]], "relaxed_in": "r²SCAN+rVV10", "starting_structure": "a calculated one from the Alexandria database"}, "values": {"band_gap_eV": 0.0, "band_gap_with_spin_orbit_eV": 0.0}, "ground_state": {"method": "r²SCAN+rVV10", "program": "dft", "energy_above_hull_meV_per_atom": 89, "band_gap_eV": 0.0, "band_gap_with_spin_orbit_eV": 0.0, "magnetic_order": "none"}, "notes_on_the_results": {"notes": ["The valence and conduction bands overlap, by at least 0.27 eV.", "When HSE06 is made self-consistent with spin–orbit coupling, any gap is still under 0.05 eV."]}, "run_times": {"this_property": ["HSE06 single point with band energies (4 atoms, 108 k-points, bands at 8 k-points): 21 s on 16 vCPUs (AMD EPYC).", "HSE06+SOC single point with band energies (4 atoms, 108 k-points, bands at 4 k-points): 2.3 min on 16 vCPUs (AMD EPYC).", "Together these used 42 vCPU-minutes."]}}